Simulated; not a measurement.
{"formula": "Tl3V5O14", "space_group": "P31m", "property": "Seebeck coefficient against doping and temperature", "of": {"carriers": "holes"}, "method": {"name": "Boltzmann equation at a constant relaxation time, on HSE06's bands with spin–orbit coupling, as our own script fitted them to its levels and r²SCAN's", "program": "The DFT code and BoltzTraP2 26.3.1", "known_error": "In our only tests with gaps over 1 eV in r²SCAN, on three oxides and TiCoSb, whose gaps reach 2.2 eV, it fell short of all 14 measured coefficients, typically by a third."}, "notes": ["BoltzTraP2 interpolated the bands from 102 k-points that symmetry leaves distinct, and misses further points near the edges by about 1 meV.", "Each mass is that of one parabolic band with as many holes and the same conductivity or Seebeck coefficient.", "The values without an axis are for grains of all orientations side by side.", "While one sign of carrier conducts, the coefficient depends on how the relaxation time changes with energy, and not on its length. The second set of values has scattering in proportion to the density of states, which in doped crystals missed measurements by more, nearly always falling short, and sometimes had the wrong sign.", "The highest power factor is sought among the dopings of 10¹⁷ to 10²¹ per cm³ that give the coefficient the carriers' own sign, and leave the Fermi level within 0.5 eV of the gap.", "Doping only moves the Fermi level in the static crystal's bands, which is crude at 10²¹ per cm³. Phonon drag and polarons are left out, and whether the crystal can be so doped or so heated isn't calculated.", "The remaining notes are on the crystal's structure and ground state.", "In our tests on thirteen oxides of pentavalent V, the gap in r²SCAN was from 13% narrower than the measured one to 30% wider, and more often wider."], "values": {"net_doping_per_cm3": [1e+18, 1e+19, 1e+20, 1e+21], "seebeck_coefficient_microvolt_per_K": {"300 K": [689, 491, 294, 104], "600 K": [744, 546, 347, 146], "900 K": [770, 571, 372, 171]}, "seebeck_coefficient_with_scattering_by_density_of_states_microvolt_per_K": {"300 K": [667, 469, 275, 103], "600 K": [737, 538, 340, 143], "900 K": [763, 565, 366, 165]}, "seebeck_coefficient_by_axis_microvolt_per_K": {"a": {"300 K": [696, 498, 299, 102], "600 K": [739, 540, 341, 136], "900 K": [759, 561, 362, 157]}, "c": {"300 K": [686, 488, 290, 104], "600 K": [747, 548, 350, 152], "900 K": [775, 577, 378, 178]}}, "conductivity_over_relaxation_time_1e18_per_ohm_m_s": {"300 K": [0.013, 0.13, 1.3, 13], "600 K": [0.013, 0.13, 1.3, 13], "900 K": [0.012, 0.12, 1.2, 11]}, "conductivity_over_relaxation_time_by_axis_1e18_per_ohm_m_s": {"a": {"300 K": [0.0071, 0.071, 0.72, 7.4], "600 K": [0.0069, 0.069, 0.69, 6.6], "900 K": [0.0061, 0.061, 0.61, 5.7]}, "c": {"300 K": [0.026, 0.26, 2.6, 25], "600 K": [0.025, 0.25, 2.5, 24], "900 K": [0.024, 0.24, 2.3, 23]}}, "fermi_level_below_the_valence_band_top_eV": {"300 K": [-0.15, -0.09, -0.02, 0.07], "600 K": [-0.34, -0.22, -0.1, 0.05], "900 K": [-0.54, -0.37, -0.18, 0.02]}, "conductivity_mass_in_electron_masses": {"300 K": [2.1, 2.1, 2.1, 2.1], "600 K": [2.2, 2.2, 2.2, 2.3], "900 K": [2.4, 2.4, 2.4, 2.5]}, "seebeck_mass_in_electron_masses": {"300 K": [4.6, 4.6, 4.5, 3.8], "600 K": [3.5, 3.5, 3.4, 2.9], "900 K": [2.8, 2.8, 2.8, 2.5]}, "highest_power_factor_over_relaxation_time_1e10_W_per_m_K2_s": {"300 K": 17, "600 K": 28, "900 K": 33}, "doping_at_that_power_factor_per_cm3": {"300 K": 5e+20, "600 K": 7e+20, "900 K": 8e+20}, "seebeck_coefficient_at_that_power_factor_microvolt_per_K": {"300 K": 165, "600 K": 180, "900 K": 188}, "gap_of_these_bands_eV": 2.9}, "structure": {"cell": {"a": 8.685, "c": 5.183}, "sites": [["Tl", "3c", 0.3889, 0, 0], ["V", "2b", "1/3", "2/3", 0.4713], ["V", "3c", 0.7719, 0, 0.4792], ["O", "2b", "1/3", "2/3", 0.7857], ["O", "3c", 0.1676, 0, 0.409], ["O", "3c", 0.7539, 0, 0.7856], ["O", "6d", 0.1688, 0.7072, 0.3558]], "relaxed_in": "r²SCAN", "starting_structure": "a measured one from the Crystallography Open Database"}, "ground_state": {"method": "r²SCAN", "program": "dft", "energy_above_hull_meV_per_atom": 0, "magnetic_order": "none"}, "notes_on_the_results": {"notes": ["The bands are r²SCAN's, corrected by a fit to HSE06's own levels at 36 k-points. Near the edges the fit misses a point that is left out of it by about 4 meV, on average.", "The bands have a gap of 2.90 eV, against a gap of 2.07 eV in r²SCAN with spin–orbit coupling.", "Within 0.3 eV of their top, the valence bands have maxima at Γ (one valley, shared by 2 bands)."]}, "run_times": {"this_property": ["r²SCAN+SOC single point with band energies, 4 runs (22 atoms, 45 k-points): from 20 s (bands at 6 k-points) to 79 s (bands at 76 k-points) on 16 vCPUs, summing to 2.9 min.", "Gaussian-process model of a hybrid's correction to the bands, 3 runs: 1 to 2 s each on 4 vCPUs, summing to 4 s.", "HSE06+SOC single point with band energies, 4 runs (22 atoms, 16 k-points, light settings): from 3.2 min (bands at 6 k-points) to 5.6 min (bands at 9 k-points) on 32 vCPUs, summing to 18 min.", "BoltzTraP2, band interpolation and Boltzmann transport (22 atoms, 24 bands, 102 irreducible k-points): 6 s on 4 vCPUs (Intel Xeon).", "BoltzTraP2, band interpolation and search for valleys (22 atoms, 24 bands, 102 irreducible k-points): 2 s on 4 vCPUs (Intel Xeon).", "Together these used 10 vCPU-hours."]}}